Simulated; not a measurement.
{"formula": "Li2PbO3", "space_group": "C2/c", "property": "refractive index and optical absorption", "method": {"name": "r²SCAN by independent particles, moved to HSE06's gap, without excitons, local fields, phonons or spin–orbit coupling", "program": "dft", "known_error": "In our tests on 54 crystals with direct gaps over 1.2 eV, it missed the refractive index measured below the gap by 3% on average, while Abbe numbers were about a quarter too high, and absorption near the edge was often only half the measured."}, "notes": ["If p, d or f levels of Pb form a band edge, spin–orbit coupling mixes them, which can brighten a weak or forbidden transition, though not one that parity forbids, and can shrink the spread between polarisations.", "The onsets share the error of HSE06's gap. In our tests on 150 semiconductors to which it gave 1 to 4 eV, HSE06 missed the measured gap by 0.3 eV on average, and was up to about 1 eV too narrow in ionic ones.", "The remaining notes are on the crystal's structure and ground state.", "The gap in r²SCAN is typically 20 to 30% too narrow, by our tests."], "values": {"refractive_index_at_long_wavelengths": 2.05, "electronic_permittivity": 4.2, "refractive_index_at_589_nm": 2.13, "refractive_index_at_589_nm_by_polarisation": {"at 23° from c": 2.11, "along b": 2.14, "at 13° from a": 2.14}, "birefringence_at_long_wavelengths": 0.031, "birefringence_at_589_nm": 0.026, "abbe_number": 17, "onset_of_direct_absorption_at_1_per_μm_eV": 3.26, "onset_above_band_gap_eV": 0.27, "onset_of_direct_absorption_at_10_per_μm_eV": 3.78, "direct_absorption_at_589_nm_per_μm": 0, "efficiency_of_an_ideal_solar_cell_0.5_μm_thick_by_direct_absorption_percent": 2.2}, "structure": {"cell": {"a": 5.478, "b": 9.491, "c": 10.162, "beta": 100.23}, "sites": [["Li", "4c", 0.25, 0.25, 0], ["Li", "4e", 0, 0.5849, 0.25], ["Li", "8f", 0.2286, 0.4245, 0.4988], ["Pb", "4e", 0, 0.2488, 0.25], ["Pb", "4e", 0, 0.9162, 0.25], ["O", "8f", 0.121, 0.0819, 0.1287], ["O", "8f", 0.1292, 0.4109, 0.1249], ["O", "8f", 0.131, 0.2463, 0.6285]], "relaxed_in": "r²SCAN", "starting_structure": "a calculated one from the Open Quantum Materials Database"}, "ground_state": {"method": "r²SCAN", "program": "dft", "energy_above_hull_meV_per_atom": 9, "magnetic_order": "none"}, "notes_on_the_results": {"notes": ["Every transition is moved up by 0.85 eV, which makes the least direct gap 3.03 eV, as in HSE06. The band gap in HSE06 is 2.99 eV, and without phonons nothing is absorbed between the two.", "The transition across r²SCAN's least direct gap, at Γ, is forbidden or nearly so: its Kane energy 2|p|²/m is under 0.01 eV. The first transition at that point whose mean Kane energy is 1 eV or more lies 0.19 eV higher.", "Some polarisation reaches 1 per μm at 3.22 eV, and at 3.42 eV all of them do, a spread of 0.19 eV. The first polarisation lies nearly perpendicular to the ab plane and the last along a, 86° apart.", "Up to 10 eV, the mean ε₂, smoothed, has peaks of 3.1 at 4.8 eV, 3.6 at 6.1 eV and 6.3 at 8.9 eV.", "Sunlight (AM1.5G) offers 1.9 mA/cm² above the band gap of 2.99 eV, of which a film 500 nm thick on a mirror, with no reflection at its front, absorbs 0.9. With only the radiative loss of a perfect absorber with that gap, a film's efficiency would be 2.2%.", "The remaining notes are on the crystal's structure and ground state.", "The crystal lies 9 meV per atom above another structure of this formula, one from the Materials Project in space group C2/c too but with its atoms arranged differently."]}, "run_times": {"this_property": ["HSE06 single point with band energies (24 atoms, 45 k-points, bands at 7 k-points): 40 s on 16 vCPUs (AMD EPYC).", "r²SCAN single point with independent-particle optics, 2 runs (24 atoms, 75 k-points): 19 s (1 k-point for the optics, 33 empty bands) and 17 min (62 empty bands) on 4 vCPUs (AMD EPYC).", "Together these used 82 vCPU-minutes."]}}